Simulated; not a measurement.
{"formula": "K4SrU3O12", "space_group": "Im-3m", "property": "surface energy and band edges", "of": {"face": "(2 1 1)", "terminations": ["2 O, with O at 0.58 Å beneath it as cut", "2 O, with K2SrUO2 at 0.89 Å beneath it as cut"]}, "method": {"name": "r²SCAN on a slab", "program": "dft"}, "notes": ["The cut parts a slightly buckled plane of atoms, and a face that ends in the whole plane can have very different values.", "The cut breaks 21.6 K–O (3.08 to 3.09 Å), 5.4 U–O (1.93 to 2.18 Å) and 3.2 Sr–O (2.42 Å) bonds per nm², for the two new faces together.", "The slab's two sides differ, so its energy and stress are their means, and any pair of numbers is in the order of the terminations.", "The slab is bare and stoichiometric. A learned potential (PET-OMat) chose its cut.", "The values leave out spin–orbit coupling.", "The remaining notes are on the crystal's structure and ground state.", "Where empty 5f levels set the gap, that in r²SCAN can be far narrower than a hybrid functional's, and we haven't tested it against measurement.", "With spin–orbit coupling a gap in r²SCAN is usually too narrow, so it needn't be nearer the real one than the gap without."], "caution": "Some of these results are doubtful; see the notes after them.", "structure": {"cell": {"a": 8.702}, "sites": [["K", "8c", 0.25, 0.25, 0.25], ["Sr", "2a", 0, 0, 0], ["U", "6b", 0, 0.5, 0.5], ["O", "12d", 0.25, 0, 0.5], ["O", "12e", 0.2785, 0, 0]], "relaxed_in": "r²SCAN", "starting_structure": "a measured one from the Crystallography Open Database", "slab": {"atoms": 100, "thickness_A": 17.8, "surface_cell": {"a": 7.54, "b": 12.31, "gamma": 90.0}}}, "values": {"mean_surface_energy_J_per_m2": null, "ionisation_energy_eV": null, "electron_affinity_eV": null}, "ground_state": {"method": "r²SCAN", "program": "dft", "energy_above_hull_meV_per_atom": 0, "magnetic_order": "none"}, "notes_on_the_results": {"notes": ["As cut, the slab has an electric field inside, from a polar cut or from charge that passes between its sides, and it wasn't relaxed. Another termination of this face needn't have one. Such a field tilts a slab's levels, and makes its energy depend on its thickness. So its figures are unreliable, and none is given as a value."], "on_the_method": {"known_error": "None applies, since it gives no value."}}, "run_times": {"this_property": ["The learned potential PET-OMat, first guess at the structure, which DFT may not use (20 atoms): 9 s on 4 vCPUs (AMD EPYC).", "The learned potential PET-OMat, screening and relaxations of candidate slabs, 5 runs (at most 128 atoms): from 1.9 min (1 face) to 7.2 min (8 faces) on 16 vCPUs, summing to 21 min.", "r²SCAN single point, 22 runs: from 19 s (20 atoms, 78 k-points) to 12 min (100 atoms, 40 k-points, cell with vacuum) on 16 vCPUs (AMD EPYC), summing to 62 min.", "r²SCAN single point, 6 runs: from 13 s (20 atoms, 54 k-points) to 54 s (60 atoms, 4 k-points, cell with vacuum) on 4 vCPUs (AMD EPYC), summing to 2.8 min.", "r²SCAN relaxation in a fixed cell, 5 runs (cell with vacuum): from 28 s (60 atoms, 4 k-points, 5 steps) to 2.1 min (120 atoms, 2 k-points, 9 steps) on 16 vCPUs (AMD EPYC), summing to 5.4 min.", "r²SCAN single point with band energies, 2 runs (100 atoms, 9 k-points, cell with vacuum): 74 s (bands at 10 k-points) and 1.7 min (bands at 16 k-points) on 16 vCPUs (AMD EPYC).", "r²SCAN single point with band energies (20 atoms, 3×3×3 k-mesh, bands at 1 k-point): 10 s on 4 vCPUs (AMD EPYC).", "HSE06 single point with band energies (20 atoms, 3×3×3 k-mesh, bands at 1 k-point): 39 s on 16 vCPUs (AMD EPYC).", "HSE06 single point, 2 runs (60 atoms, 4 k-points, cell with vacuum): 14 to 43 min each on 16 vCPUs (AMD EPYC).", "Together these used 40 vCPU-hours.", "These runs were for 9 cuts of its faces together."]}}